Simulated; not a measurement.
{"material": "AlN with La on 16.7% of the cation sites, with the dopants in quasi-random arrangement 3, stress-free", "series": ["AlN with 8 La on cation sites, in a cell of 48 formula units, stress-free: the dopants' arrangement changes", "AlN with 8 X on cation sites, in a cell of 48 formula units, with the dopants in quasi-random arrangement 3, stress-free: the element X changes", "AlN with n La on cation sites, in a cell of 48 formula units, with the dopants in quasi-random arrangement 3, stress-free: the number n changes"], "method": "Plane-wave PAW DFT in our DFT code, with static nuclei, in a neutral periodic cell of 48 formula units, Al40La8N48. Structures were searched with the learned potential PET-MAD, which also proposed the steps, and relaxed on r²SCAN+rVV10's forces at the k-point (¼, ¼, ¼). Values in r²SCAN, PBEsol and LDA are each relaxed again in that functional, on its own lattice, and HSE06's are single points on the r²SCAN+rVV10 structures. Energies, gaps and charges are taken on four k-points that include Γ, after a search for lower electronic states, which also tries spin in the main method, and in the others if the gap is narrow. A gap is between the last filled and the first empty level there, a defect's included. The smooth cutoff is centred at 570 eV, or 510 eV in HSE06. The cell's size and c/a are free, and it keeps its hexagonal shape. The cations are in one fixed quasi-random arrangement. Coordinations are Hoppe's effective ones, with their weighted bond lengths. The dopants' and vacancies' sites aren't searched again in the reversed state, so it can differ in energy. Uniform reversal is a climbing elastic band on which the columns of atoms along c are held in step. The atoms are otherwise free. A barrier is its top over the starting state. That top wasn't tested for a second unstable direction, so a lower way may lie beside it. The polarisation is half the charge that a reversal moves along c, by Berry phases. Those phases, and the images' and the reversed state's energies, are at (¼, ¼, ¼). The steepest slope is the field along c at which the band's own path would run downhill throughout. Nothing is relaxed in a field, so it only estimates the intrinsic coercive field. Real films switch by nuclei and moving walls, at lower fields. The free path holds no atoms, and its barrier depends on the cell's size. It was searched with PET-MAD, on which its way between the saddles rests. The other methods have only the saddle that is highest in the main one.", "known_errors": ["The checks against measurements give mean differences, for r²SCAN+rVV10 unless another method is named. Our marks were set beforehand. A value's is in brackets, and changes between compositions or stresses have to be within 50% of their size, with 80% going the right way.", "The polarisation, against the remanent one of AlScN, AlBN, AlYN, AlGdN, GaScN and ZnMgO films: 7% off on 15 values (mark 10%); the changes are 37% off; 6 of 6 go the right way. This met our marks.", "The steepest slope of a uniform reversal's energy against its polarisation, in stress-free cells, against alloy films' coercive fields: 4.0 times as large on 9 values (mark 50%). This missed our marks. In clamped AlScN it's 6 times. Films switch by nuclei and moving walls.", "That slope's relative changes, against those of coercive fields: the changes are 39% off; 12 of 14 go the right way. This met our marks.", "Barriers have no measured values. Other dopants weren't checked, nor the effects of vacancies.", "VASP's r²SCAN+rVV10 differs by 1% on 6 barriers (of 228 meV per formula unit on average).", "In undoped crystals, on 24 barriers (of 409 meV per formula unit on average), the differences from the RPA are 3% for r²SCAN+rVV10, 4% for r²SCAN, 8% for PBEsol, 4% for LDA and 2% for HSE06.", "The free path is searched twice, the second time harder, and the lower sound one is kept. ", "Our DFT code warns that the Berry phases' mesh is coarse, but 2×2×4 k-points changed 7 polarisations by 0.2% at most.", "Another quasi-random arrangement of the dopants changed 12 uniform barriers by 4% on average, and 19 meV per formula unit at most."], "starting_state": {"r²SCAN+rVV10": {"a_A": 3.246, "c_A": 5.181, "c_over_a": 1.596, "mean_u": 0.383, "least_and_most_buckling_of_a_column_A": [0.11, 0.78], "volume_per_cation_site_A3": 23.64, "by_element": {"Al": {"coordination": 3.9, "bond_A": 1.917, "bader_charge_e": 2.48}, "La": {"coordination": 4.1, "bond_A": 2.336, "bader_charge_e": 1.8}, "N": {"coordination": 3.5, "bond_A": 1.923, "bader_charge_e": -2.37}}}, "gap_eV": {"r²SCAN+rVV10": 2.66, "HSE06": 3.46}}, "uniform_reversal": {"by the layered hexagonal structure": {"motion": "Each buckled layer flattens, and buckles the other way.", "barrier_meV_per_formula_unit": {"r²SCAN+rVV10": 280.6, "r²SCAN": 286.8, "PBEsol": 231.9, "LDA": 234.2, "HSE06": 275.9}, "polarisation_uC_per_cm2": {"r²SCAN+rVV10": 121.1, "r²SCAN": 120.7, "PBEsol": 120.0, "LDA": 122.1}, "steepest_slope_as_a_field_there_and_back_MV_per_cm": {"r²SCAN+rVV10": [35.2, 36.1], "r²SCAN": [36.0, 36.0], "PBEsol": [30.6, 31.2], "LDA": [31.4, 32.2]}, "reversed_state's_energy_meV_per_formula_unit": {"r²SCAN+rVV10": -1.2, "r²SCAN": -1.3, "PBEsol": -0.6, "LDA": -0.8}, "r²SCAN+rVV10": {"anions'_mean_travel_against_the_cations_A": 1.213, "effective_charge_of_an_anion_over_that_travel_e": -2.95, "images": {"charge_switched_uC_per_cm2": [0.0, 4.3, 11.3, 24.6, 46.2, 79.7, 123.5, 163.9, 196.0, 217.9, 231.3, 238.1, 242.2], "energy_meV_per_formula_unit": [0.0, 13.0, 50.3, 113.3, 189.7, 255.3, 280.6, 257.5, 192.5, 112.9, 49.9, 11.6, -1.2], "largest_force_left_eV_per_A": 0.08}}, "top": {"r²SCAN+rVV10": {"a_A": 3.458, "c_A": 4.43, "c_over_a": 1.281, "mean_u": 0.5023, "least_and_most_buckling_of_a_column_A": [-0.03, 0.01], "volume_per_cation_site_A3": 22.94, "by_element": {"Al": {"coordination": 4.1, "bond_A": 1.948, "bader_charge_e": 2.5}, "La": {"coordination": 4.6, "bond_A": 2.345, "bader_charge_e": 1.78}, "N": {"coordination": 3.7, "bond_A": 1.958, "bader_charge_e": -2.38}}}, "gap_eV": {"r²SCAN+rVV10": 2.16, "HSE06": 2.85}}}}, "lowest_free_path_found": {"search": "PET-MAD relaxed 10 paths, towards 1 reversed state. The one that was kept, by its r²SCAN+rVV10 top, began as the route by the layered hexagonal structure, taken by single columns. It has 18 high summits in PET-MAD, of which r²SCAN+rVV10 refined 1.", "barrier_meV_per_formula_unit": {"r²SCAN+rVV10": 34.9, "r²SCAN": 28.0, "PBEsol": 37.7, "LDA": 41.2, "HSE06": 26.7}, "PET-MAD": {"deepest_well_on_the_way_under_both_polar_states_meV_per_formula_unit": 11}, "r²SCAN+rVV10": {"barrier_eV_per_cell": 1.68, "barrier_over_the_lowest_uniform_one": 0.12, "columns_at_the_top": {"under a fifth of the way": 14, "on their way": 1, "over four fifths of the way": 9}}, "top": {"r²SCAN+rVV10": {"a_A": 3.245, "c_A": 5.347, "c_over_a": 1.648, "mean_u": 0.47, "least_and_most_buckling_of_a_column_A": [-0.8, 0.84], "volume_per_cation_site_A3": 24.37, "by_element": {"Al": {"coordination": 3.9, "bond_A": 1.908, "bader_charge_e": 2.48}, "La": {"coordination": 4.1, "bond_A": 2.353, "bader_charge_e": 1.83}, "N": {"coordination": 3.4, "bond_A": 1.914, "bader_charge_e": -2.38}}}, "gap_eV": {"r²SCAN+rVV10": 2.55, "HSE06": 3.33}}}, "changes": {"from": "AlN with La on 16.7% of the cation sites, stress-free", "the barrier to uniform reversal by the layered hexagonal structure, in meV per formula unit": {"r²SCAN+rVV10": -51.5, "r²SCAN": -50.5, "PBEsol": -45.7, "LDA": -49.8, "HSE06": -48.8, "methods_agree_on_the_sign": "yes"}, "the barrier on the lowest free path found, in meV per formula unit": {"r²SCAN+rVV10": -9.2, "r²SCAN": -12.4, "PBEsol": -6.8, "LDA": -5.1, "HSE06": -13.4, "methods_agree_on_the_sign": "yes"}, "the polarisation that reverses by the layered hexagonal structure, in μC/cm²": {"r²SCAN+rVV10": -1.2, "r²SCAN": -1.2, "PBEsol": -1.1, "LDA": -1.0, "methods_agree_on_the_sign": "yes"}}, "r²SCAN+rVV10_structure_at_the_top_by_the_layered_hexagonal_structure": {"cell_A": [[10.374, 0.0, 0.0], [0.0, 11.979, 0.0], [0.0, 0.0, 8.859]], "fractional_positions": {"Al": "0.0102 0.9929 0.9502; 0.1571 0.2430 0.9649; 0.0028 0.1582 0.2199; 0.1534 0.3998 0.2185; 0.9999 0.9943 0.4906; 0.1597 0.2490 0.4734; 0.0029 0.1599 0.7197; 0.1490 0.3985 0.7215; 0.0022 0.4971 0.9577; 0.1438 0.7415 0.9497; 0.9945 0.6573 0.2217; 0.9998 0.4977 0.4829; 0.1409 0.7400 0.4934; 0.9890 0.6587 0.7223; 0.1658 0.9124 0.7255; 0.3547 0.0212 0.9559; 0.5016 0.2704 0.9457; 0.3399 0.1898 0.1984; 0.4832 0.4265 0.2178; 0.4971 0.2705 0.4916; 0.3309 0.1826 0.7357; 0.4909 0.4229 0.7206; 0.3117 0.4778 0.9507; 0.5260 0.9279 0.2224; 0.3115 0.4760 0.4902; 0.2657 0.6269 0.7215; 0.5263 0.9348 0.7170; 0.8445 0.2593 0.9452; 0.6895 0.9933 0.4814; 0.8452 0.2529 0.4919; 0.6727 0.1829 0.7115; 0.8362 0.4184 0.7190; 0.6610 0.5029 0.9410; 0.8451 0.7396 0.9686; 0.6706 0.6748 0.2147; 0.8495 0.8997 0.2396; 0.6619 0.5020 0.4999; 0.8393 0.7392 0.4759; 0.6879 0.6701 0.7260; 0.8482 0.9057 0.7068", "La": "0.1830 0.9232 0.2188; 0.3345 0.0206 0.4713; 0.4819 0.7476 0.9554; 0.3236 0.6489 0.2214; 0.4904 0.7397 0.4850; 0.7055 0.0128 0.9736; 0.6622 0.1707 0.2230; 0.8157 0.4304 0.2197", "N": "0.9866 0.0033 0.2257; 0.1630 0.2364 0.2132; 0.0050 0.1583 0.4824; 0.1466 0.4037 0.4767; 0.0024 0.9977 0.7206; 0.1595 0.2421 0.7274; 0.9959 0.1568 0.9601; 0.1500 0.4015 0.9657; 0.0196 0.5040 0.2229; 0.1377 0.7422 0.2197; 0.9915 0.6555 0.4795; 0.1481 0.8976 0.4995; 0.0034 0.4982 0.7207; 0.1432 0.7450 0.7281; 0.9938 0.6538 0.9654; 0.1765 0.9130 0.9455; 0.3886 0.0339 0.1921; 0.4848 0.2767 0.2157; 0.3329 0.2096 0.4745; 0.4941 0.4307 0.4922; 0.3366 0.0173 0.7376; 0.4966 0.2599 0.7209; 0.3350 0.1869 0.9605; 0.4901 0.4305 0.9493; 0.3136 0.4648 0.2229; 0.5305 0.7749 0.2188; 0.2818 0.6356 0.5072; 0.5251 0.9351 0.4913; 0.3111 0.4723 0.7197; 0.5533 0.7755 0.7215; 0.2828 0.6343 0.9380; 0.5054 0.9404 0.9481; 0.6927 0.9760 0.2521; 0.8638 0.2475 0.2234; 0.6690 0.1881 0.4959; 0.8309 0.4186 0.4971; 0.6963 0.0108 0.7005; 0.8493 0.2532 0.7159; 0.6708 0.2107 0.9418; 0.8350 0.4208 0.9444; 0.6151 0.5264 0.2214; 0.8379 0.7386 0.2276; 0.6907 0.6538 0.4818; 0.8482 0.9035 0.4818; 0.6635 0.5022 0.7232; 0.8432 0.7470 0.7192; 0.6915 0.6569 0.9630; 0.8749 0.8918 0.9708"}}, "run_times": ["one route's r²SCAN+rVV10 relaxations and elastic bands in our DFT code, with starts and steps from PET-MAD (96 atoms): 1,381 s on 8 vCPUs (Intel Xeon).", "a search for paths with PET-MAD, and its r²SCAN+rVV10 saddles in our DFT code, 2 runs (96 atoms): 2,074 to 9,482 s each on 16 vCPUs (AMD EPYC, Intel Xeon).", "r²SCAN+rVV10 single points in our DFT code, with a search for lower electronic states and Bader charges (96 atoms): 1,490 s on 8 vCPUs (Intel Xeon).", "the phases, bands and saddle relaxed again in r²SCAN, in our DFT code, with steps from PET-MAD (96 atoms): 1,323 s on 8 vCPUs (Intel Xeon).", "r²SCAN single points in our DFT code, with a search for lower electronic states (96 atoms): 105 s on 8 vCPUs (Intel Xeon).", "the phases, bands and saddle relaxed again in PBEsol, in our DFT code, with steps from PET-MAD (96 atoms): 838 s on 8 vCPUs (Intel Xeon).", "PBEsol single points in our DFT code, with a search for lower electronic states (96 atoms): 301 s on 8 vCPUs (Intel Xeon).", "the phases, bands and saddle relaxed again in LDA, in our DFT code, with steps from PET-MAD (96 atoms): 1,230 s on 8 vCPUs (Intel Xeon).", "LDA single points in our DFT code, with a search for lower electronic states (96 atoms): 73 s on 8 vCPUs (Intel Xeon).", "HSE06 single points in our DFT code, with a search for lower electronic states (96 atoms): 1,840 s on 16 vCPUs (Intel Xeon).", "r²SCAN+rVV10 single points in our DFT code, with a search for lower electronic states and Berry phases (96 atoms): 300 s on 8 vCPUs (Intel Xeon).", "r²SCAN single points in our DFT code, with a search for lower electronic states and Berry phases (96 atoms): 138 s on 8 vCPUs (AMD EPYC).", "PBEsol single points in our DFT code, with a search for lower electronic states and Berry phases (96 atoms): 117 s on 8 vCPUs (AMD EPYC).", "LDA single points in our DFT code, with a search for lower electronic states and Berry phases (96 atoms): 119 s on 8 vCPUs (Intel Xeon)."]}